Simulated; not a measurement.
{"formula": "CaPt2GeSi", "space_group": "P4/nmm", "property": "relaxed structure and formation energy", "method": {"name": "r²SCAN", "program": "our DFT code", "known_error": "On alloys and other crystals with few anions or none in our tests, it missed measured formation enthalpies by 0.05 eV per atom and volumes by 1.5% on average. Its competing phases and elements may have used any of our builds. Put on one zero, their energies agreed within 0.13 meV per atom in nine of ten, but about one magnetic run in fifty ended in another state."}, "notes": ["A learned potential took the relaxation's first steps, and DFT finished it. No distortion of lower symmetry was looked for, except any that an order of spins or orbitals brings, so the crystal may be unstable against one.", "The values with spin–orbit coupling rest on a further run, with no atom moved. All the others leave it out. In our tests on six compounds, our DFT code and VASP differed by 0.01 eV per atom on average in the coupling's effect on the formation energy.", "The hull is built from a list of measured and predicted phases of these elements, in the same method. Most of those were relaxed by a learned potential and then loosely by DFT, which in a few left the potential's cell as it was.", "In our tests the cohesive energies of 22 transition metals missed by 0.4 eV per atom on average, and a compound carries its elements' errors in proportion.", "The states at the Fermi level are averaged over about 0.1 eV.", "A label such as Pt1 counts that element's sites, in the structure's order.", "The formation energy is relative to fcc Ca, fcc Pt, diamond Ge and diamond Si.", "Our list of phases has no other structure of this formula, so none was compared."], "values": {"formation_energy_eV_per_atom": -0.931, "energy_above_hull_meV_per_atom": 0, "cohesive_energy_eV_per_atom": 5.33, "band_gap_eV": 0.0, "states_at_fermi_level_per_eV_per_atom": 0.42, "unenhanced_sommerfeld_coefficient_mJ_per_K2_per_mol_of_atoms": 0.99, "density_g_per_cm3": 9.77, "volume_Å3_per_atom": 18.05, "magnetic_order": "none", "formation_energy_with_spin_orbit_eV_per_atom": -0.914, "band_gap_with_spin_orbit_eV": 0.0, "states_at_fermi_level_with_spin_orbit_per_eV_per_atom": 0.43, "dimensions_of_bonding": 3, "is_polar": false, "nearest_neighbours_Å": {"Pt–Si": 2.36, "Pt–Ge": 2.54, "Ca–Pt": 3.2}, "neighbours": {"Ca": "8 Pt (4 at 3.20 and 4 at 3.29 Å), 4 Si at 3.25 Å and 4 Ge at 3.28 Å [1 more Si at 3.77 Å]", "Pt1": "4 Si at 2.46 Å, 4 Pt at 3.00 Å and 4 Ca at 3.29 Å", "Pt2": "1 Si at 2.36 Å, 4 Ge at 2.54 Å and 4 Ca at 3.20 Å", "Ge": "4 Pt at 2.54 Å, 4 Ge at 3.00 Å and 4 Ca at 3.28 Å [distorted cuboctahedron]", "Si": "5 Pt (1 at 2.36 and 4 at 2.46 Å) and 4 Ca at 3.25 Å [1 more Ca at 3.77 Å]"}, "shortest_distances_of_other_pairs_Å": {"Si–Si": 3.91}, "lowest_mixture_of_other_formulas": [{"formula": "CaPt2Ge2", "space_group": "P2_1/c", "share_of_atoms": 0.5, "formation_energy_eV_per_atom": -0.848, "structure_is_from": "OQMD"}, {"formula": "CaPt2Si2", "space_group": "P4/nmm", "share_of_atoms": 0.5, "formation_energy_eV_per_atom": -1.013, "structure_is_by_analogy": true}], "energy_above_that_mixture_meV_per_atom": -1}, "structure": {"origin_choice": 2, "cell": {"a": 4.244, "c": 10.023}, "sites": [["Ca", "2c", 0.25, 0.25, 0.2506], ["Pt", "2a", 0.75, 0.25, 0], ["Pt", "2c", 0.25, 0.25, 0.6392], ["Ge", "2b", 0.75, 0.25, 0.5], ["Si", "2c", 0.25, 0.25, 0.875]], "relaxed_in": "r²SCAN", "before_relaxation": {"source": "a calculated one from the Open Quantum Materials Database", "space_group": "P4/nmm", "origin_choice": 2, "cell": {"a": 4.285, "c": 10.056}, "sites": [["Ca", "2c", 0.25, 0.25, 0.2503], ["Pt", "2a", 0.75, 0.25, 0], ["Pt", "2c", 0.25, 0.25, 0.6401], ["Ge", "2b", 0.75, 0.25, 0.5], ["Si", "2c", 0.25, 0.25, 0.8765]]}}, "notes_on_the_results": {"notes": ["The relaxed crystal is itself among the listed phases, one from OQMD.", "No lower state came from starting with parallel or opposed spins."]}, "run_times": {"relaxation_and_ground_state": ["The learned potential PET-MAD, first guess at the structure, which DFT may not use (10 atoms): 10 s on 4 vCPUs (Intel Xeon).", "Our DFT code, r²SCAN single point, 9 runs (10 atoms): from 7 s (196 k-points, light settings) to 20 s (192 k-points, spin-polarised, light settings) on 4 vCPUs (AMD EPYC), summing to 1.8 min.", "Our DFT code, r²SCAN single point, 3 runs (20 atoms, spin-polarised, light settings): from 12 s (98 k-points) to 15 s (96 k-points) on 16 vCPUs (AMD EPYC), summing to 41 s.", "Our DFT code, r²SCAN relaxation, 2 runs (10 atoms): 10 s (216 k-points, 7 steps) and 12 s (486 k-points, 5 steps) on 16 vCPUs (AMD EPYC).", "Our DFT code, r²SCAN single point with band energies (10 atoms, 256 k-points, bands at 126 k-points): 10 s on 16 vCPUs (AMD EPYC).", "Our DFT code, r²SCAN single point with density of states (10 atoms, 147 k-points, 1,176-point k-mesh for the density of states): 14 s on 4 vCPUs (AMD EPYC).", "Our DFT code, r²SCAN+SOC single point with density of states (10 atoms, 147 k-points, 1,176-point k-mesh for the density of states): 30 s on 16 vCPUs (AMD EPYC).", "Together these used 36 vCPU-minutes."]}}